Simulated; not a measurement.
{"formula": "EuSb2O4Cl", "space_group": "P4/mmm", "property": "effective masses", "method": {"name": "r²SCAN without spin–orbit coupling or phonons, as the bare bands' conductivity masses, averaged over each edge's carriers at 300 K", "program": "The DFT code and BoltzTraP2 26.3.1"}, "notes": ["A carrier's mass is the harmonic mean over directions.", "The distance to the next band is the least at one k-point, among the states within 0.1 eV of the edge.", "Spin–orbit coupling on its heavy atoms can change the masses markedly.", "The moments are held in their order, which a real crystal may have lost at 300 K. Another order, even of nearly the same energy, can halve or double a heavy mass.", "Values are capped at 50 mₑ. A heavier mass is only rough, and the interpolation's noise can make it far too light.", "The remaining notes are on the crystal's structure and ground state.", "r²SCAN puts Eu's filled 4f levels too high, which narrows the gap of a compound of divalent Eu or closes it, and its volume can be 5% too small. It also binds trivalent Eu too weakly, by about 0.6 eV for each Eu atom beyond its usual error, in our test against measurement.", "Beside the open 4f shell of trivalent Ce, Eu or Yb, the gap in r²SCAN usually opens at the 4f levels, and was 4 to 8 times too narrow in our tests on five oxides.", "r²SCAN can choose the wrong magnetic order, or give one to a crystal that really has none."], "caution": "Some of these results are doubtful; see the notes after them.", "values": {"electron_mass_mₑ": 8.3, "electron_masses_by_direction_mₑ": {"in the ab plane": 5.6, "along c": "over 50"}, "electron_density_of_states_mass_mₑ": 7.8, "effective_density_of_conduction_states_at_300_K_per_cm3": 5.5e+20, "distance_to_the_next_conduction_band_of_its_spin_eV": 2.74, "hole_mass_mₑ": 0.93, "hole_masses_by_direction_mₑ": {"in the ab plane": 0.69, "along c": 2.9}, "hole_density_of_states_mass_mₑ": 1.7, "effective_density_of_valence_states_at_300_K_per_cm3": 5.7e+19, "distance_to_the_next_valence_band_of_its_spin_eV": 0.0}, "structure": {"cell": {"a": 3.799, "c": 8.86}, "sites": [["Eu", "1a", 0, 0, 0], ["Sb", "2h", 0.5, 0.5, 0.2806], ["O", "4i", 0, 0.5, 0.1644], ["Cl", "1b", 0, 0, 0.5]], "relaxed_in": "r²SCAN", "starting_structure": "a calculated one from the Alexandria database"}, "ground_state": {"method": "r²SCAN", "program": "dft", "energy_above_hull_meV_per_atom": 33, "magnetic_order": "antiferromagnetic"}, "notes_on_the_results": {"notes": ["Electrons: 5.60 mₑ in the ab plane and 380 along c, with a harmonic mean of 8.33. Their density-of-states mass, with all bands and valleys, is 7.81 mₑ. At the edge's own wavevector, the next band of its spin lies 3.37 eV higher. Among the states within 0.1 eV of the edge, that vertical distance falls to about 2.74 eV.", "HSE06 puts a band edge in another valley, so the masses may differ from these.", "The gap of these bands, 0.13 eV, is well under HSE06's, 1.65, so their edges may be other states than the real ones, or have other shapes.", "The magnetic cell is twice as large as the crystal's primitive cell. That folds the bands, so the next band can be the same one, brought from another wavevector.", "The remaining notes are on the crystal's structure and ground state.", "Another structure of this formula, one built by analogy with a form of YSb₂O₄Cl, in space group P42_12, lies 32 meV per atom below the crystal.", "Its Eu has a moment of about 6 μB, which marks it as trivalent, or nearly so. The real trivalent ion has no moment in its ground state, since its orbital moment, which is left out here, cancels its spin. r²SCAN also puts its one empty majority-spin 4f level at or just above the Fermi level, which closes any real gap or makes it far too narrow."], "on_the_method": {"known_error": "We have no test on magnets or on bands as narrow as its electrons', whose masses depend strongly on the functional, and whose real carriers often hop as small polarons."}}, "run_times": {"this_property": ["r²SCAN single point with band energies, 7 runs (16 atoms, 400 k-points, spin-polarised): from 15 s (bands at 1 k-point) to 81 s (bands at 320 k-points) on 16 vCPUs (Intel Xeon), summing to 4.5 min.", "BoltzTraP2, band interpolation and Boltzmann transport (16 atoms, 6 bands, 287 irreducible k-points): 7 s on 4 vCPUs (AMD EPYC).", "Together these used 72 vCPU-minutes."]}}